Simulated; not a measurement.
{"formula": "Ba3SrMg4F16", "space_group": "Cm", "property": "Bader charges", "method": {"name": "r²SCAN, with Bader's analysis of the density", "program": "our DFT code", "known_error": "In our tests on over 100 crystals, our DFT code's and VASP's mean charges of an element differed by 0.01 e in the median, and by about 0.3 e at most, in perchlorates, where our DFT code's match a calculation with all the electrons."}, "notes": ["A Bader charge is not an oxidation state: in a salt it's usually smaller, and in an alloy it also counts how the atoms share the space.", "Our own script averages the atoms' charges, and gives any maximum of the density on a bond between two like atoms of a non-metal or metalloid to those atoms.", "The remaining notes are on the crystal's structure and ground state.", "The gap of a halide in r²SCAN is typically 25 to 35% too narrow, by our tests."], "values": {"mean_charges_e": {"Ba": 1.73, "Sr": 1.75, "Mg": 1.79, "F": -0.88}, "mean_basin_volumes_Å3": {"Ba": 23.1, "Sr": 17.3, "Mg": 4.5, "F": 14.8}}, "structure": {"cell": {"a": 18.437, "b": 4.078, "c": 11.54, "beta": 128.23}, "sites": [["Ba", "2a", 0, 0, 0], ["Ba", "2a", 0.0045, 0, 0.5017], ["Ba", "2a", 0.2978, 0, 0.0508], ["Sr", "2a", 0.3107, 0, 0.5657], ["Mg", "2a", 0.5651, 0, 0.7959], ["Mg", "2a", 0.5645, 0, 0.2948], ["Mg", "2a", 0.7357, 0, 0.2246], ["Mg", "2a", 0.7368, 0, 0.7118], ["F", "2a", 0.0662, 0, 0.2939], ["F", "2a", 0.0724, 0, 0.7984], ["F", "2a", 0.2303, 0, 0.212], ["F", "2a", 0.2334, 0, 0.6995], ["F", "2a", 0.4524, 0, 0.5863], ["F", "2a", 0.4513, 0, 0.0855], ["F", "2a", 0.4791, 0, 0.8396], ["F", "2a", 0.482, 0, 0.3459], ["F", "2a", 0.6193, 0, 0.1908], ["F", "2a", 0.6258, 0, 0.6991], ["F", "2a", 0.6745, 0, 0.0031], ["F", "2a", 0.676, 0, 0.4977], ["F", "2a", 0.8095, 0, 0.4383], ["F", "2a", 0.8153, 0, 0.9257], ["F", "2a", 0.846, 0, 0.2355], ["F", "2a", 0.8474, 0, 0.7217]], "relaxed_in": "r²SCAN", "starting_structure": "a calculated one from the Materials Project"}, "ground_state": {"method": "r²SCAN", "program": "our DFT code", "energy_above_hull_meV_per_atom": 14, "magnetic_order": "none"}, "run_times": {"this_property": ["Our DFT code, r²SCAN single point with Bader charges (24 atoms, 120 k-points): 24 s on 16 vCPUs (AMD EPYC)."]}}